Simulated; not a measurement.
{"step": "Si–H + H in a bond of the channel → bare Si + H₂, in a cell of charge −1", "site": "a dangling bond on Si, backed by two O and one Si", "place": "1.4 Å into the amorphous SiO₂ from interface 1, Si(111) under SiO₂", "stack": "SiO₂ on Si(111)", "series": ["H that takes the H off one passivated site (at H147, a dangling bond on Si, backed by two O and one Si) in a stack of SiO₂ on Si(111), by that H"], "model": "The clean cell has 273 atoms and is 11.5 × 13.3 Å in the plane. It repeats 18 Å of Si and 12 Å of amorphous SiO₂, with no vacuum. In the plane the Si has r²SCAN's lattice constant (a = 5.444 Å). The film is one small, fully bonded network of about 2.3 g/cm³, which stands in for the glass. The channel's atoms with one, two and three bonds to O number 10, 1 and 0 at interface 1, and 10, 0 and 0 at interface 2. The cell is one of 48 networks that were annealed by switching bonds under a model of springs, with six H atoms on chosen sorts of site. The learned potential PET-MAD relaxed the lowest, and r²SCAN chose among eight for a low energy, a clean gap, a small field in the channel and a usual density. The cell was aged until 47 anneals and pushes with PET-MAD proposed nothing that r²SCAN put 0.01 eV lower. r²SCAN then relaxed its atoms and its period. A real interface has many local structures, and this is only one.", "method": "Plane-wave PAW DFT in our DFT code, with waves that fade out about a cutoff of 510 eV and end at 561, the one k-point (¼, ¼, ¼) and 0.01 eV of Gaussian smearing. A model of springs sketched routes for this step, with its possible partners and the sides from which they meet. A learned potential followed those, and proposed 3 routes. The meta-GGA r²SCAN took a single point at each one's top, and relaxed the ends of each, with all atoms free in a fixed lattice. It ran a climbing-image nudged elastic band of five inner images on 2 of them, and the one with about the lowest top is given, with a preference for the named bonds and for low ends. The screened hybrid HSE06 then relaxed that route's ends and band again. The values in the double range-separated hybrid HISS are single points on HSE06's structures. A charge's periodic images are removed by this study's own solution of Komsa and Pasquarello's model for layered dielectrics. A band edge is the bulk's in the same functional, lined up by the potential in its layer. Every functional's start, top and end were solved with a search for lower electronic states. This is one step at one site of one model, and another mechanism can be lower. The energies have no vibrations, tunnelling or temperature.", "known_errors": "Against 10 measured activation energies of H₂'s reaction with dangling bonds and of the H's loss, with zero-point terms, HSE06 was 0.35 eV off on average (16% of their size). That missed our marks, but beat predicting no change between like cases. The others' mean misses were: HISS 0.36 eV (17%), r²SCAN 0.39 eV (18%). At the Si and Ge of a channel, its barriers counted from H₂ in the gas were on average 0.33 eV too low (21%), and its energies to free an H atom 0.48 eV too high (18%). Some of the measured barriers count from H₂ dissolved in the oxide, which could move that first error by 0.1 eV (6%) either way. Those are all in Si, SiGe, SiC or SiO₂, and no other material's, passivant's or step's energy was checked. This stack's HSE06 barrier for holes from Si into amorphous SiO₂, as a mean over its interfaces, is 0.90 eV (20%) under the median of 4 laboratories' measurements. This stack's HSE06 barrier for electrons from the valence edge of Si into amorphous SiO₂, as a mean over its interfaces, is 0.34 eV (8%) under the median of 2 laboratories' measurements. In 162 cases drawn at random, a wider search from another seed found a top over 0.1 eV lower in r²SCAN for 11, by up to 1.05 eV (65% of its barrier). In 124 cases, VASP's r²SCAN barrier on the same structures differed by 0.01 eV on average (0.9%). A site alone was relaxed once from the clean stack's structure, with no search for lower forms. ", "notes": ["In HSE06 and r²SCAN H275 starts on Si143 alone, and not midway in a bond.", "In HSE06 and HISS the end is lower with more unpaired spins than the path had, and has that state's energy, without a relaxation of its own.", "In r²SCAN the top is lower with more unpaired spins than the path had, and has that state's energy, without a relaxation of its own.", "In r²SCAN the end has an electron in the stack's own bands, or on atoms further from the site. Its energy then may depend on this thin cell, so no barrier or reaction energy uses it."], "conventions": "The reaction energy is the end's less the start's. Each is this route's own local minimum, with the reactants or the products side by side, and their lowest form can lie well under it. Atoms keep their numbers in the clean stack, but for added ones and the site's own H, which follow those, and z runs across the layers. Each near atom is given in one periodic image, so a bond may cross the cell's edge. An IAO charge is an atom's charge in our DFT code's intrinsic atomic orbitals. This thin cell's gap is wider than the bulk's, so it can hold a carrier on atoms that it would leave in a thick layer.", "bonds_in_HSE06": {"broken": ["Si143–H275", "Si146–H274"], "formed": ["H274–H275"]}, "barrier_eV": {"HSE06": 1.73, "HISS": 1.94, "r²SCAN": 1.54}, "reverse_barrier_eV": {"HSE06": 0.33, "HISS": 0.41}, "reaction_energy_eV": {"HSE06": 1.39, "HISS": 1.54}, "eV over the neutral dangling bond alone, H₂ in the gas and an electron at the conduction edge of Si": {"start": {"HSE06": -0.73, "HISS": -0.79, "r²SCAN": -0.63}, "top": {"HSE06": 1.0, "HISS": 1.15, "r²SCAN": 0.91}, "end": {"HSE06": 0.66, "HISS": 0.74}}, "agreement_of_the_functionals": {"spread_of_the_barrier": "0.40 eV, or 23% of HSE06's barrier", "all_give_the_reaction_energy_one_sign": true}, "paths": {"HSE06": {"distance_along_it_angstrom": [0.0, 0.82, 1.75, 2.3, 3.02, 3.74, 4.26], "uncorrected_energy_eV": [0.0, 0.26, 1.72, 1.63, 1.51, 1.42, 1.41], "lengths_angstrom": {"Si124–H275": [2.83, 2.95, 3.24, 3.64, 4.21, 4.75, 5.08], "Si143–H275": [1.53, 1.52, 2.11, 2.47, 2.84, 3.24, 3.57], "Si146–H274": [1.47, 1.48, 1.97, 2.24, 2.51, 2.77, 2.87], "H274–H275": [2.2, 1.76, 0.85, 0.78, 0.76, 0.75, 0.75]}}, "r²SCAN": {"note": "These energies are of the electronic state that the band followed. With the atoms unmoved, the search for lower states lowered the end by 0.13 eV. Only the start, top and end were searched.", "distance_along_it_angstrom": [0.0, 0.58, 1.19, 1.84, 2.71, 3.61, 4.45], "uncorrected_energy_eV": [0.0, 0.09, 0.7, 1.6, 1.45, 1.3, 1.27], "lengths_angstrom": {"Si124–H275": [2.83, 2.92, 3.01, 3.28, 3.99, 4.67, 5.19], "Si143–H275": [1.53, 1.52, 1.59, 2.16, 2.74, 3.22, 3.8], "Si146–H274": [1.47, 1.47, 1.56, 1.99, 2.38, 2.73, 2.78], "H274–H275": [2.23, 1.99, 1.46, 0.85, 0.76, 0.75, 0.75]}}}, "hydrogen's_vibrations_in_r²SCAN": {"moving_atoms_with_all_others_held": ["H274", "H275"], "harmonic_modes_per_cm": {"start": [620, 753, 843, 943, 1919, 2210], "top": ["250i", 498, 594, 962, 1005, 2388], "end": [115, 273, 343, 404, 489, 4267]}, "zero_point_energy_to_add_eV": {"barrier": {"H": -0.114, "D": -0.081}, "reverse_barrier": {"H": -0.028, "D": -0.02}, "reaction_energy": {"H": -0.087, "D": -0.061}}}, "rates": {"about": "Estimates as (kT/h) exp(−barrier/kT), with any zero-point term above, and with no entropy or tunnelling. They are for atoms that already lie as at that end, so the supply of a reactant isn't in them. A barrier under 0.15 eV has none, nor has a path with no top between its ends, or an end that is held or that lies over a dip. The isotope ratio is from the harmonic partition functions of the modes above. An error of 0.1 eV is a factor of 18 at 125 °C, and of 6 at 400 °C.", "forward at 125 °C": {"log10_per_second": {"HSE06": -7.5, "HISS": -10.2, "r²SCAN": -5.1}, "spread_in_decades": 5.1, "rate_over_that_with_D_for_every_moving_H": 2.6}, "forward at 400 °C": {"log10_per_second": {"HSE06": 1.0, "HISS": -0.5, "r²SCAN": 2.5}, "spread_in_decades": 3.0, "rate_over_that_with_D_for_every_moving_H": 1.8}, "reverse at 125 °C": {"log10_per_second": {"HSE06": 9.1, "HISS": 8.1}, "spread_in_decades": 1.0, "rate_over_that_with_D_for_every_moving_H": 2.4}, "reverse at 400 °C": {"log10_per_second": {"HSE06": 10.9, "HISS": 10.3}, "spread_in_decades": 0.6, "rate_over_that_with_D_for_every_moving_H": 2.1}}, "electrons_in_HSE06": {"gap of Si, eV": 1.13, "start": {"iao_charges": {"H274": -0.14, "H275": -0.19, "Si146": 1.16, "Si124": -0.12, "Si143": 0.54}, "localised orbitals over the valence edge of Si": [{"eV": 0.38, "spin": "both", "filling": 1.0, "largest_shares": {"Si128": 0.2, "Si143": 0.1, "Si123": 0.08, "H275": 0.07}}]}, "top": {"iao_charges": {"H274": 0.01, "H275": -0.13, "Si146": 0.79, "Si124": -0.1, "Si143": 0.57}, "localised orbitals over the valence edge of Si": [{"eV": 1.27, "spin": "both", "filling": 1.0, "largest_shares": {"Si146": 0.27, "H274": 0.11, "Si135": 0.1, "H275": 0.09}}]}, "end": {"iao_charges": {"H274": 0.0, "H275": -0.03, "Si146": 0.71, "Si124": -0.11, "Si143": 0.57}, "hirshfeld_spins": {"Si146": -0.16, "Si135": -0.03}, "localised orbitals over the valence edge of Si": [{"eV": 0.88, "spin": "down", "filling": 1.0, "largest_shares": {"Si146": 0.39, "Si135": 0.17, "O199": 0.07, "H274": 0.06}}, {"eV": 1.38, "spin": "up", "filling": 1.0, "largest_shares": {"Si146": 0.27, "Si135": 0.13, "H274": 0.05, "O199": 0.04}}]}}, "ends_in_HSE06": {"start": [{"atom": "H274", "bonds_angstrom": {"Si146": 1.474}}, {"atom": "H275", "bonds_angstrom": {"Si143": 1.525}}, {"atom": "Si146", "bonds_angstrom": {"H274": 1.474, "O256": 1.652, "O199": 1.667, "Si135": 2.354}, "bond_angles_degrees": [104.3, 104.9, 108.2, 110.1, 114.6, 114.8]}, {"atom": "Si124", "bonds_angstrom": {"Si112": 2.337, "Si141": 2.341, "Si135": 2.345, "Si143": 2.385}, "bond_angles_degrees": [102.3, 106.0, 106.8, 109.0, 110.0, 122.0]}, {"atom": "Si143", "bonds_angstrom": {"H275": 1.525, "O235": 1.71, "Si124": 2.385, "Si123": 2.417, "Si128": 2.494}}], "end": [{"atom": "H274", "bonds_angstrom": {"H275": 0.748}}, {"atom": "H275", "bonds_angstrom": {"H274": 0.748}}, {"atom": "Si146", "bonds_angstrom": {"O256": 1.707, "O199": 1.72, "Si135": 2.427}, "bond_angles_degrees": [96.7, 102.9, 105.6]}, {"atom": "Si124", "bonds_angstrom": {"Si135": 2.339, "Si141": 2.343, "Si112": 2.344, "Si143": 2.38}, "bond_angles_degrees": [106.8, 107.9, 107.9, 110.6, 111.3, 112.0]}, {"atom": "Si143", "bonds_angstrom": {"O235": 1.673, "Si128": 2.341, "Si124": 2.38, "Si123": 2.415}, "bond_angles_degrees": [99.4, 105.2, 107.4, 108.3, 115.6, 120.1]}]}, "near_atoms_in_HSE06_angstrom": {"start": {"H275": [-0.06, 0.51, -0.12], "H274": [-1.6, -0.01, 1.37], "Si143": [0.99, 1.12, -1.05], "O235": [1.8, 1.76, 0.31], "Si123": [1.14, -1.04, -2.11], "Si146": [-2.51, 1.03, 0.87], "Si134": [-0.79, -2.34, -1.54], "O244": [-1.05, -2.79, 0.04], "Si135": [-2.67, 1.15, -1.48], "Si124": [-0.74, 2.21, -2.28], "O239": [2.71, -0.4, 2.04], "O256": [-2.02, 2.49, 1.47], "Si156": [1.99, 3.06, 1.24], "O223": [0.53, 3.43, 1.85], "O273": [3.45, -1.89, 0.09], "Si186": [3.94, -0.63, 0.99], "Si174": [-1.0, 3.76, 1.47], "O199": [-4.03, 0.55, 1.36], "O152": [-1.2, 1.13, 3.96], "O228": [4.39, 0.64, 0.09], "Si128": [2.89, 2.18, -2.25], "Si179": [2.6, -0.22, 3.63], "O265": [0.12, -2.79, 3.47], "O271": [-0.99, 4.48, 0.04], "Si141": [-0.87, 4.45, -1.59], "O217": [-4.45, -1.85, 0.21], "Si178": [-4.68, -0.94, 1.54], "H153": [-1.97, 1.55, 4.32], "Si112": [-0.76, 2.25, -4.62], "O220": [-4.0, -1.57, 2.85]}, "top, those over 0.1 Å from the start": {"H275": [0.0, 0.0, 0.0], "H274": [-0.65, 0.1, 0.55], "Si143": [1.17, 1.22, -1.27], "O235": [1.63, 1.72, 0.27], "Si146": [-2.37, 0.94, 1.02], "Si128": [3.01, 2.25, -2.34]}, "end, those over 0.1 Å from the start": {"H275": [0.74, -1.17, 1.19], "H274": [0.09, -0.8, 1.16], "Si143": [1.22, 1.3, -1.33], "O235": [1.56, 1.7, 0.25], "Si123": [1.15, -1.02, -2.0], "Si146": [-2.2, 0.92, 0.93], "O273": [3.55, -1.85, 0.11], "Si186": [4.01, -0.55, 0.99], "O199": [-3.8, 0.49, 1.41], "O228": [4.34, 0.74, 0.04], "Si128": [3.06, 2.28, -2.39], "Si178": [-4.58, -0.92, 1.55], "H153": [-1.98, 1.43, 4.27]}}, "other_routes_in_r²SCAN": ["Its top lies 0.04 eV over the given one's."], "run_times": ["r²SCAN relaxation in our DFT code (273 atoms): 68 s on 16 vCPUs (AMD EPYC).", "r²SCAN single point with a search for lower states in our DFT code, 5 runs (272 to 274 atoms): 152 to 2,436 s each on 16 vCPUs (AMD EPYC, Intel Xeon).", "sketches of the reaction's routes from a model of springs: 5 s on 2 vCPUs (AMD EPYC).", "searches for saddles and their ends with a learned potential, and not DFT (274 atoms): 49 s on one shared H100.", "r²SCAN single point in our DFT code, 3 runs (274 atoms): 65 to 100 s each on 16 vCPUs (AMD EPYC, Intel Xeon).", "r²SCAN relaxation of a reaction's end in our DFT code, 7 runs (272 to 274 atoms): 147 to 487 s each on 16 vCPUs (AMD EPYC, AMD EPYC 9755, Intel Xeon).", "r²SCAN elastic band in our DFT code, 2 runs (274 atoms): 1,589 to 2,881 s each on 16 vCPUs (AMD EPYC 9755, Intel Xeon).", "HSE06 relaxation in our DFT code (273 atoms): 340 s on 16 vCPUs (AMD EPYC).", "HSE06 single point with a search for lower states in our DFT code (273 atoms): 35 s on one H200.", "HSE06 relaxation of a reaction's end in our DFT code, 2 runs (274 atoms): 407 to 980 s each on 16 vCPUs (AMD EPYC, Intel Xeon 6975P-C).", "HSE06 elastic band in our DFT code (274 atoms): 116 s on one H100.", "HSE06 single point with a search for lower states in our DFT code, 4 runs (272 to 274 atoms): 36 to 81 s each on one H100.", "HSE06 relaxation of a reaction's end in our DFT code (272 atoms): 24 s on one H200.", "HISS single point with a search for lower states in our DFT code, 4 runs (272 to 274 atoms): 51 to 100 s each on one H100.", "HISS single point with a search for lower states in our DFT code (273 atoms): 85 s on one H200.", "r²SCAN displacements of hydrogen in our DFT code, 3 runs (274 atoms): 319 to 686 s each on 16 vCPUs (AMD EPYC, Intel Xeon)."]}